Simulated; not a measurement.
{"formula": "K2CeDySe4", "space_group": "P2/m", "property": "refractive index and optical absorption", "method": {"name": "r²SCAN+rVV10 by independent particles, moved to HSE06's gap, without excitons, local fields, phonons or spin–orbit coupling", "program": "our DFT code", "known_error": "We have no test on magnets or with 4f electrons held in the core, and in our tests on 54 other crystals with direct gaps over 1.2 eV, it missed the refractive index measured below the gap by 3% on average."}, "notes": ["Spin–orbit coupling, which is left out, splits a partly filled f shell, and may change the gap and this spectrum markedly.", "The onsets share the error of HSE06's gap. We have no test on such magnets, and in our tests on 44 magnetic insulators of 3d metals HSE06 missed the measured gap by 0.7 eV on average.", "Coordinates of k are in the reciprocal axes of the conventional cell.", "The remaining notes are on the crystal's structure and ground state.", "Dy is calculated as trivalent, with its 4f electrons held in the core, so their moment and levels are left out. Its PAW file is pslibrary's, regenerated with an added f projector that was set by agreement with VASP.", "r²SCAN leaves the 4f electron of trivalent Ce at the Fermi level, which can make an insulator a metal. A partly filled 4f shell has several states in r²SCAN, and a calculation can end in one that is up to 0.1 eV per atom above the lowest.", "r²SCAN+rVV10 can choose the wrong magnetic order, or give one to a crystal that really has none."], "caution": "Some of these results are doubtful; see the notes after them.", "structure": {"cell": {"a": 7.394, "b": 4.264, "c": 7.937, "beta": 108.03}, "sites": [["K", "1a", 0, 0, 0], ["K", "1e", 0.5, 0.5, 0], ["Ce", "1f", 0, 0.5, 0.5], ["Dy", "1g", 0.5, 0, 0.5], ["Se", "2m", 0.2469, 0, 0.7124], ["Se", "2n", 0.2724, 0.5, 0.2914]], "relaxed_in": "r²SCAN+rVV10", "starting_structure": "a calculated one from the Alexandria database"}, "values": {"refractive_index_at_long_wavelengths": 2.1, "electronic_permittivity": 4.4, "refractive_index_at_589_nm": 2.17, "refractive_index_at_589_nm_by_polarisation": {"perpendicular to the ab plane": 2.08, "along b": 2.21, "along a": 2.21}, "birefringence_at_long_wavelengths": 0.106, "birefringence_at_589_nm": 0.126, "abbe_number": 21, "onset_of_direct_absorption_at_1_per_μm_eV": 2.93, "onset_above_band_gap_eV": 0.16, "onset_of_direct_absorption_at_10_per_μm_eV": 4.93, "direct_absorption_at_589_nm_per_μm": 0, "efficiency_of_an_ideal_solar_cell_0.5_μm_thick_by_direct_absorption_percent": 3.6}, "ground_state": {"method": "r²SCAN+rVV10", "program": "our DFT code", "energy_above_hull_meV_per_atom": 7, "magnetic_order_without_the_4f_moments_of_Dy": "ferromagnetic", "kind_of_order_is_decided_in_this_method": false}, "notes_on_the_results": {"notes": ["Every transition is moved up by 1.97 eV, which makes the least direct gap 2.81 eV, as in HSE06. The band gap in HSE06 is 2.78 eV, and without a phonon or the flip of a spin nothing is absorbed between the two.", "The transition across r²SCAN+rVV10's least direct gap, at the zone-boundary point k = (0.5, 0.5, −0.5), is weak: its Kane energy 2|p|²/m is 0.03 eV, as a mean over polarisations. The first transition at that point whose mean Kane energy is 1 eV or more lies 1.99 eV higher.", "Some polarisation reaches 1 per μm at 2.90 eV, but from 3.37 to 4.76 eV none does, and only at 4.83 eV do they all. The first polarisation lies along b and the last at 6° from c, 90° apart. In between, the strongest absorption falls back to 0.34 per μm, at 4.54 eV.", "Up to 10 eV, the mean ε₂, smoothed by 0.1 eV, has peaks of 0.18 at 3.1 eV, 7.1 at 5.7 eV and 8.1 at 8.4 eV.", "Sunlight (AM1.5G) offers 3.3 mA/cm² above the band gap of 2.78 eV, of which a film 500 nm thick on a mirror, with no reflection at its front, absorbs 1.6. With only the radiative loss of a perfect absorber with that gap, a film's efficiency would be 3.6%. That is as uncertain as the absorption near the edge.", "The shift exceeds the gap that it corrects, so the strength of the absorption near the edge is uncertain. Where that absorption is strong, the index is uncertain too, even at long wavelengths. In a magnet one shift for all transitions is crude, and those within an ion's own shell, which colour many such crystals, are missing. The 4f electrons of Dy are held in the core, so every transition from or to them is missing, and the real crystal can absorb light below these onsets. r²SCAN+rVV10 misplaces the f levels of Ce, so the transitions from or to them are unreliable.", "A weaker band lies below the main absorption, and the onset at 1 per μm may be either's.", "The remaining notes are on the crystal's structure and ground state.", "The magnetic order is undecided, since the lowest states are too close to rank with confidence.", "The gap depends on the order: in r²SCAN+rVV10 and on the same k-points, another state, with opposed spins and no net moment, has a gap that is 0.07 eV wider.", "Beside the open 4f shell of trivalent Ce, the gap in r²SCAN+rVV10 usually opens at the 4f levels, and one of this size was typically a third of HSE06's in our tests."]}, "run_times": {"this_property": ["Our DFT code, HSE06 single point with band energies (8 atoms, 45 k-points, bands at 7 k-points, spin-polarised): 3.7 min on 16 vCPUs (AMD EPYC).", "Our DFT code, r²SCAN+rVV10 single point with independent-particle optics, 2 runs (8 atoms, 168 k-points, spin-polarised): 37 s (1 k-point for the optics, 31 empty bands) and 3.8 min (60 empty bands, k·p interpolation between the k-points) on 16 vCPUs (AMD EPYC).", "Together these used 2.2 vCPU-hours."]}}